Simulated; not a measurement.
{"property": "formation energy and charge levels of a defect in a 2D semiconductor or insulator", "host": "monolayer MoSSe (Janus 2H)", "formula": "MoSSe", "defect": "an adatom of C on the S face", "symbol": "C_ad", "series": ["Adatoms on the S face, in monolayer MoSSe, with what is put in changing", "Monolayers with C as an adatom, with the host changing"], "method": "Plane-wave PAW DFT in our DFT code, on a free-standing monolayer that repeats only in its plane, with no symmetry and no vibrations. r²SCAN+rVV10 made 115 rough relaxations in a cell of 48 sites at one k-point, from different sites, remade bonds, random moves and net spins, and from the lowest neutral shapes among 120 relaxations in a learned potential. The search had no starts from the learned potential PET-MAD. In 3,051 other cases its starts gave a neutral form over 0.1 eV (4% of a typical gap) below the other first starts' in 1.0%, and such a form of another defect in 2.4%. That test covered only neutral states. r²SCAN+rVV10 relaxed the lowest few at each charge in the main cell of 108 sites at Γ, and HSE06, which has no dispersion here, relaxed the lowest few of those, and each charge's shape at the next. r²SCAN+rVV10 also tried HSE06's lowest. rev-vdW-DF2 relaxed only r²SCAN+rVV10's lowest, or failing that HSE06's. Each of these three functionals has its own lattice, which is held. Forces were brought under 0.025 eV/Å. The charges from −2 to +2 were tried. The screened hybrid is a single point on HSE06's structure. It is r²SCAN with a share of exact exchange that follows the sheet's calculated screening, from 6% at short range to 100% at long range. Spin–orbit coupling is only in the values that name it, which are single points with any moment along the normal. Each listed charge's lowest state in the main cell was tested by our DFT code's search for lower electronic states. A charged cell is corrected to a lone defect by our own form of the dielectric-slab correction (after Komsa and others, Phys. Rev. X 4, 031044), with r²SCAN+rVV10's static polarisabilities and the far atoms' potentials.", "lab_check_and_known_error": "This kind missed its lab check for levels, sites and ionisation energies, and passed it for the type of doping. The levels were measured by tunnelling in Mo and W dichalcogenides on substrates, while these sheets are free, and are themselves uncertain by 0.1 to 0.35 eV. With spin–orbit shifts added, HSE06's one-electron levels missed 21 measured depths by 0.30 eV on average (14% of the gap, against a mark of 10%), mostly by being shallower, and ordered 87% of clearly different pairs rightly. Its charge transition levels missed 12 by 0.29 eV (15%), the screened hybrid's by 0.27 (14%), and both ordered only 55% rightly. HSE06 had the measured type of doping in 24 of 26 cases, and the site, shape or spin in 10 of 14, some of them measured on thicker crystals, and two hosts' ionisation energies missed by 3% on average. Before doubtful measurements were set aside those were 25 of 29, 10 of 15 and, for three hosts, 6%. No formation energy was checked against a measurement. In r²SCAN+rVV10, and mostly in Mo and W dichalcogenides, a cell about twice as large moved formation energies and levels by 0.02 eV on average (under 1% of the mean energy or gap), though a shallow carrier's can move by 0.2. In that functional VASP repeated 49 formation energies to 0.02 eV on average (0.7% of their mean size), and 99 levels to under 0.01 eV (0.3% of the gap). In 59 cases from across this kind, a search with three times the starts found an HSE06 state that was over 0.1 eV lower (4% of a typical gap) at 10 of 195 charges, by up to 0.85 eV, though at none in a Mo or W dichalcogenide.", "definitions": "A defect counts as named while its guests stay near their sites and no other atom leaves its own by most of a bond. Other defects of the same atoms, such as swaps, weren't searched in full. Charge transition levels are thermodynamic, between the lowest shapes and spins found at each charge, and include the weakly screened energy of charging a sheet in vacuum. Of the band gaps, only the screened hybrid's and G₀W₀'s have that energy too, so a level just beyond another method's edge (a negative depth) can be inside a free sheet's gap. The screened hybrid's depths can be a few tenths of an eV too large, as its gap is mostly wider than G₀W₀'s and lacks spin–orbit coupling. A substrate or a dielectric would narrow the gap, and make donors and acceptors shallower. A carrier spreads over the cell if its mean weight on the outer half of the atoms is over 60% of that on all. A charge that is only such a carrier isn't counted, and a method that doesn't hold a charge has no value for its levels. A defect that is positive at mid-gap acts as a donor, and one that is negative as an acceptor, while a neutral one may still be a deep trap. There two charges are given where a level lies within 0.1 eV, and a neutral defect's spread carrier counts as given up. The screening length is 2π times the in-plane polarisability. One-electron levels are Kohn–Sham eigenvalues above that method's valence band, aligned by the far atoms with no charge correction. They're among the ten bands on either side of the last filled one, less those that spread over the cell. Without spin or spin–orbit coupling each holds two electrons. HSE06's solid reservoirs have r²SCAN+rVV10's cells, which are scaled to its own minimum unless they hold layers, chains or molecules. In a limit that is rich in one of the host's elements, the monolayer sets the other's, and no further compound is considered. A method in which the monolayer is unstable against its elements has no such limits. Heights count from the bent sheet, and nearest atoms are in Å from the defect's middle, with z along the normal. Moments are Hirshfeld's. A small v is a vacancy.", "notes": ["In HSE06 and r²SCAN+rVV10 neutral C_ad is metastable, since the same atoms are lower as another defect, which is described at the end. No barrier between them was calculated, and no other neutral value is of that form.", "C_ad(0) is counted, in r²SCAN+rVV10 and the runs that start from it, with a net spin of 0 μB and another shape. There: One C lies 0.15 Å beyond the sheet's outer plane of atoms, with 1 S at 1.63 Å and 2 Mo at 2.09 and 2.52 Å. Of the host's atoms, these have drawn apart: Mo–S from 2.41 to 3.23 Å.", "C_ad(0) has another spin within 0.05 eV in HSE06, so its spin is undecided.", "At the charge +1 the atoms ended as another defect than HSE06's, or didn't settle, in rev-vdW-DF2, so those values are left out.", "In HSE06 the level to the charge -2 lies well inside the conduction band, and isn't listed.", "In HSE06 the charge -1 is stable over less than 0.15 eV, which is within the method's error."], "host_values": {"vacuum": "Energies count from the mean of the two faces' vacuum levels. In HSE06 that of the S face, at positive z, lies 0.78 eV above the Se face's.", "lattice_constants_Å": {"HSE06": [3.215], "r²SCAN+rVV10": [3.237], "rev-vdW-DF2": [3.236]}, "bonds_in_HSE06_Å": {"Mo–S": [2.4], "Mo–Se": [2.5]}, "band_gap_eV": {"HSE06": 2.1, "screened hybrid": 2.59, "r²SCAN+rVV10": 1.67, "rev-vdW-DF2": 1.61, "r²SCAN+rVV10 with spin–orbit coupling": 1.6, "G₀W₀ from r²SCAN, on HSE06's structure": 2.33}, "valence_band_from_the_vacuum_eV": {"HSE06": -6.07, "screened hybrid": -6.33, "r²SCAN+rVV10": -5.88, "rev-vdW-DF2": -5.86, "r²SCAN+rVV10 with spin–orbit coupling": -5.82}, "static_screening_length_in_r²SCAN+rVV10_Å": 46.3, "formation_energy_eV_per_formula_unit": {"HSE06": -2.58, "r²SCAN+rVV10": -2.38, "rev-vdW-DF2": -2.23}}, "formation_energy_when_neutral_eV": {"caution": "Some of these results are doubtful; see the notes after them.", "from graphite": {"HSE06": 5.62, "r²SCAN+rVV10": 5.42, "rev-vdW-DF2": 5.17}, "notes_on_the_results": {"caution": ["At the charge 0, r²SCAN+rVV10 has another shape or spin than HSE06, and rev-vdW-DF2 starts from that. At the charge 0 the same atoms were 2.2 eV lower as another defect, in HSE06, which isn't counted."]}}, "energy_released_as_the_free_neutral_atom_joins_the_sheet_eV": {"HSE06": 2.07, "r²SCAN+rVV10": 2.29, "rev-vdW-DF2": 2.64}, "charge_with_the_Fermi_level_at_mid_gap": {"HSE06": "+1", "screened hybrid": "+1", "r²SCAN+rVV10": "+1"}, "charges_stable_within_the_gap": {"HSE06": [1, 0, -1], "screened hybrid": [1, 0, -1]}, "charge_transition_levels": [{"transition": "(+2/+1)", "caution": "Some of these results are doubtful; see the notes after them.", "from_the_vacuum_eV": {"HSE06": -6.36, "screened hybrid": -6.38, "r²SCAN+rVV10": -6.52, "r²SCAN+rVV10 with spin–orbit coupling": -6.51}, "above_the_valence_band_eV": {"HSE06": -0.29, "screened hybrid": -0.04, "r²SCAN+rVV10": -0.64, "r²SCAN+rVV10 with spin–orbit coupling": -0.7}, "below_the_conduction_band_eV": {"HSE06": 2.39, "screened hybrid": 2.63, "r²SCAN+rVV10": 2.3, "r²SCAN+rVV10 with spin–orbit coupling": 2.29}, "notes_on_the_results": {"caution": ["At the charge +2 the same atoms were 0.9 eV lower as another defect, in HSE06, which isn't counted. At the charge +1 the same atoms were 1.7 eV lower as another defect, in r²SCAN+rVV10's rough search, which isn't counted."]}}, {"transition": "(+1/0)", "caution": "Some of these results are doubtful; see the notes after them.", "from_the_vacuum_eV": {"HSE06": -4.88, "screened hybrid": -4.82, "r²SCAN+rVV10": -4.9, "r²SCAN+rVV10 with spin–orbit coupling": -4.9}, "above_the_valence_band_eV": {"HSE06": 1.19, "screened hybrid": 1.51, "r²SCAN+rVV10": 0.98, "r²SCAN+rVV10 with spin–orbit coupling": 0.92}, "below_the_conduction_band_eV": {"HSE06": 0.91, "screened hybrid": 1.08, "r²SCAN+rVV10": 0.69, "r²SCAN+rVV10 with spin–orbit coupling": 0.68}, "notes_on_the_results": {"caution": ["At the charge 0, r²SCAN+rVV10 has another shape or spin than HSE06, and rev-vdW-DF2 starts from that. At the charge +1 the same atoms were 1.7 eV lower as another defect, in r²SCAN+rVV10's rough search, which isn't counted. At the charge 0 the same atoms were 2.2 eV lower as another defect, in HSE06, which isn't counted."]}}, {"transition": "(0/-1)", "caution": "Some of these results are doubtful; see the notes after them.", "from_the_vacuum_eV": {"HSE06": -3.97, "screened hybrid": -3.94, "r²SCAN+rVV10": -3.82, "rev-vdW-DF2": -3.69, "r²SCAN+rVV10 with spin–orbit coupling": -3.81}, "above_the_valence_band_eV": {"HSE06": 2.09, "screened hybrid": 2.39, "r²SCAN+rVV10": 2.06, "rev-vdW-DF2": 2.17, "r²SCAN+rVV10 with spin–orbit coupling": 2.0}, "below_the_conduction_band_eV": {"HSE06": 0.01, "screened hybrid": 0.2, "r²SCAN+rVV10": -0.4, "rev-vdW-DF2": -0.56, "r²SCAN+rVV10 with spin–orbit coupling": -0.4}, "notes_on_the_results": {"caution": ["At the charge 0, r²SCAN+rVV10 has another shape or spin than HSE06, and rev-vdW-DF2 starts from that. At the charge 0 the same atoms were 2.2 eV lower as another defect, in HSE06, which isn't counted. At the charge -1 the same atoms were 2.8 eV lower as another defect, in HSE06, which isn't counted."]}}], "agreement_of_the_methods": "HSE06, r²SCAN+rVV10 and rev-vdW-DF2 agree on the sign of the formation energy from the elements, and span 0.45 eV, or 8% of the largest. HSE06, screened hybrid and r²SCAN+rVV10 agree on its charge at mid-gap. From the vacuum, the 3 functionals' (+2/+1) levels span 0.16 eV, or 8% of HSE06's gap. From the vacuum, the 3 functionals' (+1/0) levels span 0.08 eV, or 4% of HSE06's gap. From the vacuum, the 4 functionals' (0/-1) levels span 0.28 eV, or 13% of HSE06's gap.", "states": [{"charge": 2, "method": "HSE06", "net_spin_μB": 0, "structure": "One C lies 0.37 Å beyond the sheet's outer plane of atoms, in line with a site of Mo along the normal, with 3 S at 1.82 Å and 1 Mo at 2.05 Å.", "Bader_charges_e": ["C -0.50"], "one_electron_levels_in_the_gap_eV": {"HSE06": ["1.48 (×2): empty, 62% on Mo, 19% on S, 15% on Se", "2.02 (×2): empty, 57% on Mo, 22% on Se, 20% on S"], "r²SCAN+rVV10 with spin–orbit coupling": ["0.99 (×4): empty", "1.48 (×6): empty", "1.50 (×2): empty"]}, "charge_correction_eV": 2.98, "nearest_atoms": ["C 0.00 0.00 1.97", "S 1.56 -0.90 1.73", "S -1.56 -0.90 1.73", "S 0.00 1.80 1.73", "Mo 0.00 0.00 -0.08", "Mo 1.56 -2.78 0.08", "Mo 3.19 0.04 0.08", "Mo -3.19 0.04 0.08", "Mo -1.56 -2.78 0.08", "Mo -1.63 2.74 0.08", "Mo 1.63 2.74 0.08", "S 0.00 -3.75 1.61", "S 3.25 1.88 1.61", "S -3.25 1.88 1.61"]}, {"charge": 1, "method": "HSE06", "net_spin_μB": 1, "structure": "One C lies 1.50 Å from the sheet's middle plane, with 1 S at 1.61 Å and 2 Mo at 1.97 and 2.40 Å. Of the host's atoms, these have drawn apart: Mo–S from 2.40 to 3.38 Å.", "largest_moments_μB": ["C 0.49", "Mo 0.10", "S 0.09", "S 0.07", "Mo 0.07"], "Bader_charges_e": ["C -0.93"], "one_electron_levels_in_the_gap_eV": {"HSE06": ["0.39: up, filled, 37% on Mo, 31% on C, 23% on S, 10% on Se", "1.75: up, empty, 49% on Mo, 21% on S, 20% on Se, 10% on C", "1.98: up, empty, 76% on Mo, 12% on Se, 11% on S", "1.82: down, empty, 52% on Mo, 20% on Se, 19% on S, 9% on C", "1.98: down, empty, 66% on Mo, 17% on Se, 13% on S", "2.04 (×2): down, empty, 66% on Mo, 14% on Se, 13% on S, 8% on C"], "r²SCAN+rVV10 with spin–orbit coupling": ["0.44: filled", "1.21: empty", "1.27: empty", "1.44 (×2): empty", "1.50: empty", "1.54: empty"]}, "charge_correction_eV": 0.76, "nearest_atoms": ["C 0.00 0.00 1.61", "S 1.48 -0.22 2.20", "Mo -0.95 0.95 0.17", "Mo 0.85 -1.87 0.36", "S -2.60 0.00 1.67", "S -0.88 2.82 1.66", "S -0.86 -2.82 1.75", "Mo 2.53 0.91 0.29", "Se 0.84 0.01 -1.32", "Mo -2.46 -1.86 0.18", "S 2.45 2.82 1.71", "S 2.52 -2.91 1.73"], "next_states_found": [{"higher_by_eV": {"HSE06": 0.31}, "net_spin_μB": 1, "structure": "One C lies 0.16 Å beyond the sheet's outer plane of atoms, in line with a site of Mo along the normal, with 3 S at 1.79 (×2) and 1.82 Å and 1 Mo at 2.02 Å."}, {"higher_by_eV": {"HSE06": 0.71}, "net_spin_μB": 1, "structure": "One C lies 0.76 Å beyond the sheet's outer plane of atoms, bridging two atoms, with 2 S at 1.79 Å and 1 Mo at 2.29 Å."}]}, {"charge": 0, "method": "HSE06", "net_spin_μB": 2, "structure": "One C lies 0.03 Å beyond the sheet's outer plane of atoms, in line with a site of Mo along the normal, with 3 S at 1.79 Å and 1 Mo at 2.04 Å.", "largest_moments_μB": ["Mo 1.35", "S 0.05", "S 0.05", "S 0.05"], "Bader_charges_e": ["C -0.59"], "one_electron_levels_in_the_gap_eV": {"HSE06": ["0.11: up, filled, 49% on Mo, 31% on S, 12% on Se, 8% on C", "0.75 (×2): up, filled, 64% on Mo, 19% on S, 15% on Se", "0.17: down, filled, 47% on Mo, 32% on S, 11% on Se, 10% on C"], "r²SCAN+rVV10 with spin–orbit coupling": ["0.87 (×2): filled", "1.53 (×2): empty"]}, "nearest_atoms": ["C 0.00 0.00 1.54", "S 0.00 1.79 1.70", "S 1.55 -0.89 1.69", "S -1.55 -0.89 1.70", "Mo 0.00 0.00 -0.50", "Mo -1.61 2.76 0.00", "Mo 1.59 -2.77 0.00", "Mo 3.20 0.01 0.00", "Mo 1.61 2.76 0.00", "Mo -3.20 0.01 0.00", "Mo -1.59 -2.77 0.00", "S 0.00 -3.70 1.53", "S 3.20 1.85 1.53", "S -3.21 1.85 1.53"], "next_states_found": [{"higher_by_eV": {"HSE06": 0.02}, "net_spin_μB": 0, "structure": "One C lies 0.18 Å beyond the sheet's outer plane of atoms, with 1 S at 1.63 Å and 2 Mo at 2.10 and 2.54 Å. Of the host's atoms, these have drawn apart: Mo–S from 2.40 to 3.21 Å."}]}, {"charge": -1, "method": "HSE06", "net_spin_μB": 1, "structure": "One C lies 1.46 Å from the sheet's middle plane, in line with a site of Mo along the normal, with 3 S at 1.79 and 1.82 (×2) Å and 1 Mo at 2.01 Å. Of the host's atoms, these have drawn together: Mo–Mo from 3.21 to 2.84 Å (×2). Of the host's atoms, these have drawn apart: Mo–S from 2.40 to 3.28 Å.", "largest_moments_μB": ["Mo 0.88", "Mo -0.08", "Mo -0.08"], "Bader_charges_e": ["C -0.56"], "one_electron_levels_in_the_gap_eV": {"HSE06": ["0.15: up, filled, 70% on Mo, 15% on Se, 14% on S", "0.82 (×2): up, filled, 62% on Mo, 19% on S, 16% on Se", "0.09: down, filled, 65% on Mo, 18% on Se, 16% on S", "0.17: down, filled, 60% on Mo, 22% on S, 13% on Se, 5% on C", "0.92: down, filled, 66% on Mo, 16% on S, 16% on Se"], "r²SCAN+rVV10 with spin–orbit coupling": ["0.05 (×2): filled", "0.12 (×2): filled", "0.20: filled", "0.81: filled", "0.88: filled", "0.94: filled"]}, "charge_correction_eV": 0.73, "nearest_atoms": ["C 0.00 0.00 1.36", "S 1.52 -0.88 1.72", "S -0.02 1.80 1.58", "S -1.57 -0.88 1.58", "Mo -0.54 0.31 -0.55", "Se 1.46 -0.84 -1.56", "Mo 1.51 -2.78 0.08", "Mo 3.17 0.08 0.08", "Mo 1.60 2.84 0.00", "Mo -1.66 -2.80 0.00", "Mo -1.55 2.92 -0.07", "Mo -3.30 -0.12 -0.07", "S -3.18 1.84 1.40", "S -0.08 -3.71 1.57", "S 3.17 1.92 1.57"], "next_states_found": [{"higher_by_eV": {"HSE06": 0.44}, "net_spin_μB": 1, "structure": "One C lies 0.73 Å beyond the sheet's outer plane of atoms, bridging two atoms, with 2 S at 1.70 Å and 1 Mo at 2.26 Å."}]}], "lowest_neutral_shapes_of_the_search": [{"method": "r²SCAN+rVV10, roughly, in the small cell", "above_the_lowest_eV": 0.0, "net_spin_μB": 0, "structure": "One C lies 0.11 Å beyond the sheet's outer plane of atoms, with 1 S at 1.62 Å and 2 Mo at 2.08 and 2.49 Å. Of the host's atoms, these have drawn apart: Mo–S from 2.41 to 3.24 Å."}, {"method": "r²SCAN+rVV10, roughly, in the small cell", "above_the_lowest_eV": 0.45, "net_spin_μB": 0, "structure": "One C lies 0.83 Å beyond the sheet's outer plane of atoms, bridging two atoms, with 2 S at 1.74 Å and 1 Mo at 2.36 Å."}, {"method": "r²SCAN+rVV10, roughly, in the small cell", "above_the_lowest_eV": 0.48, "net_spin_μB": 0, "structure": "One C lies 0.26 Å beyond the sheet's outer plane of atoms, in line with a site of Mo along the normal, with 3 S at 1.74 and 1.87 (×2) Å and 1 Mo at 2.08 Å. Of the host's atoms, these have drawn apart: Mo–S from 2.41 to 3.00 Å."}, {"method": "r²SCAN+rVV10, roughly, in the small cell", "above_the_lowest_eV": 0.58, "net_spin_μB": 2, "structure": "One C lies 0.65 Å beyond the sheet's outer plane of atoms, bridging two atoms, with 2 S at 1.75 Å and 1 Mo at 2.26 Å."}], "the_same_neutral_atoms_as_another_defect": {"lower_by_eV": {"HSE06": 2.24, "r²SCAN+rVV10": 2.15}, "method": "HSE06", "net_spin_μB": 0, "structure": "One S lies 0.99 Å outwards and 0.66 Å sideways from a site of S, with 1 C at 1.65 Å and 1 Mo at 2.62 Å. From it, that site's other neighbours are 2 Mo at 3.42 Å. One C lies 0.41 Å inwards and 0.21 Å sideways from a site of S, with 1 S at 1.65 Å and 3 Mo at 2.10 (×2) and 2.23 Å."}, "run_times": ["r²SCAN+rVV10 single point in our DFT code (48 atoms): 18 s on 4 vCPUs (AMD EPYC).", "r²SCAN+rVV10 rough relaxations of the search, up to eight in turn, in our DFT code, 22 runs (49 atoms): 81 to 1,851 s each on 4 vCPUs (AMD EPYC 9755).", "relaxations with a learned potential, and not DFT (49 atoms): 7 s on one shared H100.", "r²SCAN+rVV10 single point in our DFT code, 7 runs (108 to 109 atoms): 32 to 184 s each on 16 vCPUs (AMD EPYC, AMD EPYC 9755).", "r²SCAN+rVV10 relaxation in our DFT code, 18 runs (109 atoms): 84 to 448 s each on 16 vCPUs (AMD EPYC 9755).", "HSE06 single point in our DFT code (108 atoms): 18 s on one H200.", "HSE06 relaxation in our DFT code, 19 runs (109 atoms): 12 to 59 s each on one H100.", "r²SCAN+rVV10 search for a lower electronic state in our DFT code, 7 runs (109 atoms): 418 to 686 s each on 16 vCPUs (AMD EPYC 9755).", "HSE06 search for a lower electronic state in our DFT code, 8 runs (109 atoms): 33 to 65 s each on one H100.", "screened hybrid single point in our DFT code (108 atoms): 24 s on one H200.", "screened hybrid single point with a search for a lower electronic state in our DFT code, 5 runs (109 atoms): 45 to 96 s each on one H100.", "rev-vdW-DF2 single point in our DFT code (108 atoms): 30 s on 16 vCPUs (AMD EPYC).", "rev-vdW-DF2 relaxation with a search for a lower electronic state in our DFT code, 5 runs (109 atoms): 119 to 399 s each on 16 vCPUs (AMD EPYC 9755, Intel Xeon 6975P-C, Intel Xeon Platinum 8488C).", "r²SCAN+rVV10 spin–orbit single point in our DFT code (108 atoms): 14 s on one H200.", "r²SCAN+rVV10 spin–orbit single point with a search for a lower electronic state in our DFT code, 5 runs (109 atoms): 19 to 45 s each on one H100."]}